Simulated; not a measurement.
{"formula": "Sn3N4", "space_group": "Fd-3m", "property": "point defect", "of": {"defect": "interstitial N"}, "method": {"name": "r²SCAN supercell at one k-point, searched from several starting structures in PBEsol, relaxed in VASP, given its energies by single points in our DFT code, corrected for its size, and set against HSE06's band edges", "program": "VASP 6.6.1 for the supercells' structures, with our DFT code for their energies, our DFT code for the band edges and the permittivity, and pydefect 0.10.1 for the correction", "known_error": "This sort of defect wasn't checked systematically, but donors' levels deeper than 0.1 eV were 0.4 eV from measured ones on average, and anion vacancies' 0.6 eV; formation energies were 0.5 eV off for Schottky and Frenkel pairs, nearly all in halides, and a like calculation of neutral oxygen vacancies was 0.8 eV off. All those tests but the oxygen vacancies' had VASP's energies for the supercells, and not our DFT code's. The cells weren't relaxed again in our DFT code, which would usually change the energies only slightly. A capture's relaxation and emission peak are more sensitive to that."}, "notes": ["Each charge's spin was chosen at a k-point that splits degenerate levels, and in PBEsol unless another came close there, so a higher one may be the true one. Only its likeliest places were calculated, so a lower one may have been missed. Only the nearest neighbours are listed, so longer bonds may be left out."], "caution": "Some of these results are doubtful; see the notes after them.", "values": {"host_band_gap_eV": 1.64, "stable_charges": [3, 2, 1, 0], "further_charges_may_be_stable": true, "transition_levels": [{"charges": "+3/+2", "above_valence_band_eV": 0.75, "below_conduction_band_eV": 0.88}, {"charges": "+2/+1", "above_valence_band_eV": 1.09, "below_conduction_band_eV": 0.54}, {"charges": "+1/0", "above_valence_band_eV": null, "below_conduction_band_eV": null}], "formation_energy_with_fermi_level_at_valence_band_top_eV": {"+3": 0.33, "+2": 1.08, "+1": 2.18, "0": null}, "formation_energy_with_fermi_level_in_mid_gap_eV": 2.72, "growth_for_these_energies": {"chemical_potentials_from_elements_at_0_K_eV": {"N": 0.0}, "in_equilibrium_with": ["the phases into which the crystal would decompose, in its place"]}, "unpaired_electrons": {"+3": 0, "+2": 1, "+1": 2}, "capture_of_a_carrier": {"charge_before": 3, "captures": "electron", "zero_phonon_line_eV": 0.88, "relaxation_energy_eV": 1.13, "mean_phonon_energy_meV": null, "huang_rhys_factor": null, "classical_barrier_to_nonradiative_capture_eV": null, "emission_peak_if_radiative_eV": null, "emission_width_at_300_K_eV": null}}, "structure": {"origin_choice": 2, "cell": {"a": 9.037}, "sites": [["Sn", "8a", 0.125, 0.125, 0.125], ["Sn", "16d", 0.5, 0.5, 0.5], ["N", "32e", 0.259, 0.259, 0.259]], "relaxed_in": "r²SCAN", "starting_structure": "a calculated one from the Materials Project"}, "ground_state": {"method": "r²SCAN", "program": "our DFT code", "energy_above_hull_meV_per_atom": 89, "magnetic_order": "none"}, "notes_on_the_results": {"notes": ["Charges from +3 to −3 were calculated, in a supercell of 84 atoms whose images lie 11.1 Å apart. There, at one mean-value k-point, away from Γ, VASP relaxed 29 defect structures with PBEsol, and then, with r²SCAN, the best at each charge that the defect held. A relaxation stops, often at its first step in the second functional, once it is predicted to gain under 4 meV more in the first or 8 meV in the second, and that gain is counted. One that runs out of steps may have up to 50 meV left. The size correction (after Kumagai and Oba) uses a static permittivity of 15.4.", "Aligned by the mean electrostatic potential, HSE06's valence-band top lies 0.55 eV below r²SCAN's, and its conduction-band bottom 0.13 eV above r²SCAN's, whose gap is 0.96 eV with the supercell's settings. These values leave out spin–orbit coupling, which hardly changes the ground state's gap. Unless it is said below, a deep level stays put while those edges move, so its depth changes by that edge's shift.", "The formation energies and levels are from single points in our DFT code with r²SCAN, at the same k-point, on the structures that VASP relaxed: the perfect cell's and the defect's at charges of +3, +2, +1, 0, −1, −2 and −3. The elements' energies are our DFT code's too, as the chemical potentials are. The structures, the spins, the orbitals that decide which states count, the band masses and the relaxation that follows a capture are VASP's. So are r²SCAN's own gap and band edges above.", "The level (+1/0) isn't given: a further electron may well be held like the one before it, but this method can't show how deeply. It isn't known whether the defect can turn negative.", "At a charge of +1, with two unpaired electrons and 68% of the atoms' spin on two N, it has 1 N at 1.25 Å. At a charge of +2, with one unpaired electron and 67% of the atoms' spin on two N, it has 1 N at 1.20 Å, and one N atom has moved 0.7 Å away from it. At a charge of +3, it has 2 N at 1.34 Å.", "By these energies the crystal can't form from N₂ at 1000 K and 1 bar (−1.03 eV for N), so, of the growths that its competing phases allow, the one that needs the least of that gas is taken, whether or not it is the best. These energies put the crystal 80 meV per atom above its competing phases of other formulas, so it is taken as level with them, which narrows the chemical potentials' range or fixes them.", "At a charge of +3 the defect can capture an electron from the conduction-band bottom, which frees 0.88 eV. The atoms then move, and give 1.13 eV to phonons, which is more than that, so it gives off no light. Of that relaxation, 0.07 eV is the correction for the cell's size, mostly for the ions' polarisation beyond it. The motion and its forces are only those within the cell. By the forces that set off that motion, the phonons' mean energy is 33 meV, and so the Huang–Rhys factor is 34. The two states' parabolas cross 0.01 eV up, which is the classical barrier to capture without light. Any error in HSE06's gap passes into these energies. The atoms' path between the two charges isn't known, so the phonons' energy, the Huang–Rhys factor and the barrier can't be trusted. In our tests in GaN, this method's emission peaks were 0.15 to 0.9 eV too low.", "The search stops at a charge of +3, though the defect has more electrons to lose. So a level may be missing, and the formation energy too high where the Fermi level is low.", "These further numbers aren't settled. By r²SCAN's own states, at +3, +2, +1, 0, −1, −2 and −3, (+1/0) lies 0.09 eV inside the conduction band.", "These numbers aren't settled, and are only for information. With the Fermi level at the valence-band top, the formation energy came out at 3.80 eV or less at a charge of 0. A bound isn't a run's energy, but that of the next charge with a weakly bound carrier added.", "With the Fermi level at the valence-band top, the formation energy is 6.32 eV at a charge of −1, 11.01 eV at −2 and 14.37 eV at −3. By these runs those charges are never stable, and in a larger cell the defect may not keep them.", "No growth is in equilibrium with so unstable a crystal. Its own atoms' chemical potentials are on average 0.08 eV higher than those that are used, and one element's may be many times that, which would shift the formation energies, but not the levels.", "The remaining notes are on the crystal's structure and ground state.", "At its size, the gap in r²SCAN is typically 20 to 40% too narrow, by our tests, and can be under half the real one."]}, "run_times": {"this_property": ["Our DFT code, HSE06 single point with band energies (14 atoms, 5×5×5 k-mesh, bands at 1 k-point): 50 s on 16 vCPUs (AMD EPYC).", "Our DFT code, r²SCAN single point with band energies (14 atoms, 5×5×5 k-mesh, bands at 4 k-points): 6 s on 4 vCPUs (AMD EPYC).", "Our DFT code, r²SCAN DFPT Γ-point phonons, permittivity and Born charges with their ground state (14 atoms, 5×5×5 k-mesh, 7×7×7 k-mesh for the density and further k-points of its own for the field's response): 85 s on 4 vCPUs (AMD EPYC 9R45).", "pydefect, finite-size charge corrections, 36 runs: 2 to 4 s each on 4 vCPUs, summing to 96 s.", "Our DFT code, r²SCAN single point, 8 runs (1 k-point): from 22 s (85 atoms, charged cell) to 73 s (84 atoms) on 4 vCPUs (Intel Xeon), summing to 5.7 min.", "Its runs, timed or not, include those on the perfect crystal, and any on an element, but not those behind its hull of competing phases."]}}